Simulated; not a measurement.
{"formula": "Ca2Ni3RhP4", "space_group": "P-4m2", "property": "magnetic ground state among collinear orders", "method": {"name": "r²SCAN", "program": "dft", "known_error": "On metals of V to Ni other than oxides and halides in our tests, it told rightly whether a magnet has a net moment or is an antiferromagnet in 82 of 96, made strong magnets' net moments 14% too large on average, and gave moments to 13 of 22 that have no magnetic order. Its competing phases and elements may have used any of our builds. Put on one zero, their energies agreed within 0.13 meV per atom in nine of ten, but about one magnetic run in fifty ended in another state."}, "notes": ["The moments are spins alone, and a site's is that within a sphere whose radius is about 0.4 of its atom's shortest bond.", "A label such as Ni1 counts that element's sites, in the structure's order.", "Plain r²SCAN's moments in the antiferromagnetic metals that we tested were about right where the measured ones are large, but 1 to 2 μB too high where those are about 2 μB or less. Plain r²SCAN also gives moments, small or large, to many metals that have no magnetic order."], "caution": "Some of these results are doubtful; see the notes after them.", "values": {"magnetic_order": "antiferromagnetic", "kind_of_order_is_decided_in_this_method": false, "net_moment_μB_per_formula_unit": 0.0, "site_moments_μB": {"Ni1": [0.5, -0.5], "Ni2": [0.03, -0.03], "Rh": [0.28, -0.28], "P3": [0.03, -0.03]}, "list_of_orders": [{"order": "parallel spins", "energy_meV_per_magnetic_atom": 0}, {"order": "the ground state's order (spins opposed in none of the Ni1–Ni1 pairs at 3.97 Å and all at 9.34 Å)", "energy_meV_per_magnetic_atom": 0.2}, {"order": "spins opposed in all of the Ni1–Ni1 pairs at 3.97 Å and half at 9.34 Å (no moment on Rh)", "energy_meV_per_magnetic_atom": 4.5}, {"order": "spins opposed in all of the Ni1–Ni1 pairs at 3.97 Å and all at 9.34 Å (0.4 μB on Ni and no moment on Rh)", "energy_meV_per_magnetic_atom": 8.3}]}, "structure": {"cell": {"a": 3.968, "c": 9.339}, "sites": [["Ca", "2g", 0, 0.5, 0.2592], ["Ni", "1a", 0, 0, 0], ["Ni", "2g", 0, 0.5, 0.6157], ["Rh", "1b", 0.5, 0.5, 0], ["P", "1c", 0.5, 0.5, 0.5], ["P", "1d", 0, 0, 0.5], ["P", "2g", 0, 0.5, 0.8593]], "relaxed_in": "r²SCAN", "starting_structure": "a calculated one from the Alexandria database"}, "ground_state": {"method": "r²SCAN", "program": "dft", "energy_above_hull_meV_per_atom": 61}, "notes_on_the_results": {"notes": ["By their coarse meshes of k-points, the list's energies can be several meV off.", "The magnetic order is undecided, since the lowest states are too close to rank with confidence. One of them has a net moment of 0.9 μB per formula unit, and the values are for another. Spins are parallel out to 8.87 Å, and opposed in all of the Ni1–Ni1 pairs at 9.34 Å and in all of the Rh–Rh pairs at 9.34 Å. The spins form alternating (001) layers, 9.3 Å apart.", "This is the lowest state found from 11 collinear starts. The list's distances and energies, per magnetic atom, are from rougher runs with fewer k-points, on the structure relaxed from parallel spins. With the full k-points, and relaxed only where that promised a gain, this state lies 0.6 meV per magnetic atom below parallel spins. Relaxing this order promised next to no gain, so its structure is the one to which the parallel start relaxed. The list leaves out further states, from +9.4 up. The atoms that count as magnetic here are 1/3 of the Ni and all of the Rh."]}}